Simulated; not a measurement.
{"material": "GaN with Nd on 25% of the cation sites, stress-free", "series": ["GaN with 12 X on cation sites, in a cell of 48 formula units, stress-free: the element X changes", "GaN with n Nd on cation sites, in a cell of 48 formula units, stress-free: the number n changes"], "method": "Plane-wave PAW DFT in our DFT code, with static nuclei, in a neutral periodic cell of 48 formula units, Ga36Nd12N48. Structures were searched with the learned potential PET-MAD, which also proposed the steps, and relaxed on r²SCAN+rVV10's forces at the k-point (¼, ¼, ¼). Values in r²SCAN, PBEsol and LDA are each relaxed again in that functional, on its own lattice, and HSE06's are single points on the r²SCAN+rVV10 structures. Energies, gaps and charges are taken on four k-points that include Γ, after a search for lower electronic states, which also tries spin in the main method, and in the others if the gap is narrow. A gap is between the last filled and the first empty level there, a defect's included. The smooth cutoff is centred at 570 eV, or 510 eV in HSE06. The cell's size and c/a are free, and it keeps its hexagonal or cubic shape. The cations are in one fixed quasi-random arrangement. The 4f shell of Nd is held in the core. Coordinations are Hoppe's effective ones, with their weighted bond lengths. The layered structure is the wurtzite's own cell, relaxed with each column's mean buckling held at zero, so it needn't be a minimum. Rock salt and zinc blende have a quasi-random arrangement of their own. Two cells' levels are lined up by the mean electrostatic potential at their N atoms. There is no vibrational, surface or interface energy.", "known_errors": ["The checks against measurements give mean differences, for r²SCAN+rVV10 unless another method is named. Our marks were set beforehand. A value's is in brackets, and changes between compositions or stresses have to be within 50% of their size, with 80% going the right way.", "The lattice constant a, against AlScN and GaScN films: 0.8% off on 13 values (mark 1%); the changes are 31% off; 9 of 9 go the right way. This met our marks.", "The ratio c/a, against AlScN, AlBN, GaScN and ZnMgO films: 0.9% off on 20 values (mark 1.5%); the changes are 33% off; 12 of 12 go the right way. This met our marks.", "The HSE06 gap, against AlScN, AlBN, AlYN and ZnMgO films: 12% off on 13 values (mark 10%); the changes are 39% off; 7 of 8 go the right way. This missed our marks.", "The dopant's share past which rock salt is lower than wurtzite, against where it first appears in films: 33% off on 4 values (mark 25%). This missed our marks. It's 49% against 35 to 40% in AlScN, 37% against 58% in ZnMgO, and 19% against 30% in AlCrN.", "Other dopants weren't checked, nor the effects of vacancies or strain.", "VASP's r²SCAN+rVV10 differs by 1% on 7 energies (of 339 meV per formula unit on average).", "In undoped crystals, on 33 energies (of 350 meV per formula unit on average), the differences from the RPA are 3% for r²SCAN+rVV10, 5% for r²SCAN, 9% for PBEsol, 6% for LDA and 4% for HSE06.", "A doped cell's stress-free phases are searched twice, the second time harder. So a lower form may remain.", "Another quasi-random arrangement of the dopants changed 36 energies between phases by 5% on average, and 27 meV per formula unit at most."], "energy_over_the_wurtzite_phase_meV_per_formula_unit": {"layered hexagonal (held flat)": {"r²SCAN+rVV10": 367.3, "r²SCAN": 365.2, "PBEsol": 333.9, "LDA": 350.7, "HSE06": 360.7, "methods_agree_on_the_sign": "yes"}, "zinc blende": {"r²SCAN+rVV10": 73.4, "r²SCAN": 73.4, "PBEsol": 69.1, "LDA": 69.4, "HSE06": 80.6, "methods_agree_on_the_sign": "yes"}}, "lowest_of_these": {"r²SCAN+rVV10": "wurtzite", "r²SCAN": "wurtzite", "PBEsol": "wurtzite", "LDA": "wurtzite", "HSE06": "wurtzite"}, "changes": {"from": "GaN, stress-free", "the layered hexagonal (held flat) phase's energy over the wurtzite phase's, in meV per formula unit": {"r²SCAN+rVV10": -122.9, "r²SCAN": -130.2, "PBEsol": -134.2, "LDA": -136.3, "HSE06": -129.0, "methods_agree_on_the_sign": "yes"}, "the zinc blende phase's energy over the wurtzite phase's, in meV per formula unit": {"r²SCAN+rVV10": 59.7, "r²SCAN": 59.4, "PBEsol": 57.5, "LDA": 58.6, "HSE06": 61.7, "methods_agree_on_the_sign": "yes"}, "the wurtzite phase's gap, in eV": {"r²SCAN+rVV10": -0.53, "r²SCAN": -0.51, "PBEsol": -0.44, "LDA": -0.54, "HSE06": -0.6, "methods_agree_on_the_sign": "yes"}, "the wurtzite phase's last filled and first empty levels, in eV": {"HSE06": [-0.21, -0.81]}}, "phases": {"wurtzite": {"search": "PET-MAD relaxed 51 starts, of which 51 kept this phase, and r²SCAN+rVV10 refined 2.", "r²SCAN+rVV10": {"a_A": 3.363, "c_A": 5.366, "c_over_a": 1.596, "mean_u": 0.383, "least_and_most_buckling_of_a_column_A": [0.2, 0.79], "volume_per_cation_site_A3": 26.28, "by_element": {"Ga": {"coordination": 3.9, "bond_A": 1.97, "bader_charge_e": 1.62}, "Nd": {"coordination": 4.0, "bond_A": 2.317, "bader_charge_e": 1.88}, "N": {"coordination": 3.5, "bond_A": 1.999, "bader_charge_e": -1.68}}}, "r²SCAN": {"a_A": 3.372, "c_A": 5.38}, "PBEsol": {"a_A": 3.367, "c_A": 5.358}, "LDA": {"a_A": 3.334, "c_A": 5.313}, "gap_eV": {"r²SCAN+rVV10": 1.84, "r²SCAN": 1.85, "PBEsol": 1.45, "LDA": 1.59, "HSE06": 2.66}}, "layered hexagonal (held flat)": {"r²SCAN+rVV10": {"a_A": 3.495, "c_A": 5.019, "c_over_a": 1.436, "mean_u": 0.5, "least_and_most_buckling_of_a_column_A": [0.0, 0.0], "volume_per_cation_site_A3": 26.55, "by_element": {"Ga": {"coordination": 3.4, "bond_A": 1.956, "bader_charge_e": 1.62}, "Nd": {"coordination": 4.4, "bond_A": 2.336, "bader_charge_e": 1.89}, "N": {"coordination": 3.0, "bond_A": 1.985, "bader_charge_e": -1.68}}}, "r²SCAN": {"a_A": 3.485, "c_A": 5.159}, "PBEsol": {"a_A": 3.506, "c_A": 4.954}, "LDA": {"a_A": 3.476, "c_A": 4.898}, "gap_eV": {"r²SCAN+rVV10": 1.14, "r²SCAN": 1.16, "PBEsol": 0.79, "LDA": 0.9, "HSE06": 1.98}, "last_filled_and_first_empty_levels'_shifts_from_the_wurtzite_phase_eV": {"HSE06": [0.48, -0.2]}}, "rock salt": {"search": "PET-MAD relaxed 27 starts, of which 0 kept this phase, and r²SCAN+rVV10 refined 2.", "not_found": "In r²SCAN+rVV10 it distorted past our own limit of 0.40 Å rms. It ended 0.77 Å rms from that lattice's sites. That end lies at +459.5 meV per formula unit from the wurtzite phase."}, "zinc blende": {"search": "PET-MAD relaxed 51 starts, of which 51 kept this phase, and r²SCAN+rVV10 refined 2.", "r²SCAN+rVV10": {"a_A": 4.72, "volume_per_cation_site_A3": 26.29, "by_element": {"Ga": {"coordination": 4.0, "bond_A": 1.972, "bader_charge_e": 1.6}, "Nd": {"coordination": 4.0, "bond_A": 2.306, "bader_charge_e": 1.85}, "N": {"coordination": 3.5, "bond_A": 1.998, "bader_charge_e": -1.66}}}, "r²SCAN": {"a_A": 4.734}, "PBEsol": {"a_A": 4.722}, "LDA": {"a_A": 4.678}, "gap_eV": {"r²SCAN+rVV10": 1.74, "r²SCAN": 1.75, "PBEsol": 1.32, "LDA": 1.47, "HSE06": 2.57}, "last_filled_and_first_empty_levels'_shifts_from_the_wurtzite_phase_eV": {"HSE06": [-0.01, -0.1]}}}, "r²SCAN+rVV10_structure_of_the_wurtzite_phase": {"cell_A": [[10.089, 0.0, 0.0], [0.0, 11.649, 0.0], [0.0, 0.0, 10.732]], "fractional_positions": {"Ga": "0.0016 0.0090 0.9941; 0.1583 0.2538 0.0032; 0.9957 0.1610 0.2477; 0.1610 0.4112 0.2402; 0.9888 0.0031 0.5017; 0.1389 0.2569 0.4961; 0.9876 0.1717 0.7480; 0.1505 0.4158 0.7524; 0.9977 0.4975 0.9919; 0.0067 0.6744 0.2571; 0.1532 0.9254 0.2658; 0.9870 0.4974 0.5049; 0.1490 0.7567 0.5062; 0.9835 0.6620 0.7404; 0.1514 0.9188 0.7444; 0.3245 0.1793 0.2702; 0.5078 0.4053 0.2661; 0.5131 0.2463 0.4934; 0.3303 0.4960 0.0098; 0.5022 0.7463 0.9933; 0.5142 0.9270 0.2635; 0.5166 0.7496 0.5090; 0.5126 0.9082 0.7415; 0.8365 0.2460 0.9917; 0.6752 0.1568 0.2664; 0.6817 0.9939 0.5030; 0.8319 0.2492 0.5077; 0.6774 0.1591 0.7397; 0.8406 0.4176 0.7521; 0.6650 0.5045 0.9967; 0.8351 0.7439 0.9894; 0.8462 0.9204 0.2540; 0.6814 0.5031 0.5102; 0.8341 0.7502 0.5040; 0.6831 0.6721 0.7509; 0.8461 0.9134 0.7432", "Nd": "0.1287 0.7549 0.0002; 0.3362 0.9948 0.0178; 0.5132 0.2637 0.0221; 0.3369 0.9962 0.4836; 0.3155 0.1606 0.7406; 0.5118 0.4113 0.7354; 0.3385 0.6731 0.2419; 0.3162 0.4902 0.4813; 0.3297 0.6771 0.7468; 0.6831 0.9885 0.9949; 0.8483 0.4097 0.2452; 0.6754 0.6774 0.2406", "N": "0.0026 0.0043 0.1844; 0.1551 0.2473 0.1895; 0.9885 0.1626 0.4344; 0.1182 0.4065 0.4178; 0.9962 0.0105 0.6846; 0.1284 0.2636 0.6780; 0.9988 0.1703 0.9351; 0.1614 0.4161 0.9406; 0.0303 0.5237 0.1713; 0.1548 0.7704 0.2126; 0.9932 0.6614 0.4415; 0.1340 0.9124 0.4437; 0.9971 0.5010 0.6882; 0.1297 0.7602 0.6903; 0.9653 0.6434 0.9174; 0.1529 0.9380 0.9232; 0.3314 0.0085 0.2430; 0.5049 0.2386 0.2367; 0.3209 0.2028 0.4524; 0.5289 0.4116 0.4515; 0.3326 0.9646 0.6990; 0.5176 0.2217 0.6725; 0.3220 0.1830 0.9541; 0.4969 0.4438 0.9430; 0.3375 0.4669 0.2004; 0.5039 0.7885 0.1689; 0.3312 0.6934 0.4721; 0.5355 0.9028 0.4404; 0.3077 0.4873 0.6905; 0.5321 0.7511 0.6864; 0.3338 0.6614 0.9793; 0.5034 0.8939 0.9175; 0.6767 0.0000 0.2123; 0.8297 0.2233 0.1768; 0.6771 0.1587 0.4479; 0.8297 0.4123 0.4595; 0.6797 0.9941 0.6906; 0.8303 0.2535 0.6902; 0.6843 0.1724 0.9188; 0.8315 0.4122 0.9451; 0.6489 0.4871 0.1788; 0.8661 0.7653 0.1726; 0.6741 0.6620 0.4542; 0.8383 0.9115 0.4392; 0.6985 0.5157 0.6925; 0.8355 0.7550 0.6850; 0.6692 0.6679 0.9444; 0.8696 0.8987 0.9243"}}, "run_times": ["one phase's search with PET-MAD, and its r²SCAN+rVV10 relaxations in our DFT code, 6 runs (96 atoms): 244 to 784 s each on 8 vCPUs (AMD EPYC, AMD EPYC 9755, Intel Xeon).", "one route's r²SCAN+rVV10 relaxations and elastic bands in our DFT code, with starts and steps from PET-MAD (96 atoms): 1,651 s on 8 vCPUs (AMD EPYC 9755).", "r²SCAN+rVV10 single points in our DFT code, with a search for lower electronic states and Bader charges (96 atoms): 922 s on 8 vCPUs (AMD EPYC 9755).", "the phases, bands and saddle relaxed again in r²SCAN, in our DFT code, with steps from PET-MAD (96 atoms): 2,074 s on 8 vCPUs (AMD EPYC 9755).", "r²SCAN single points in our DFT code, with a search for lower electronic states (96 atoms): 428 s on 8 vCPUs (AMD EPYC 9755).", "the phases, bands and saddle relaxed again in PBEsol, in our DFT code, with steps from PET-MAD (96 atoms): 1,042 s on 8 vCPUs (AMD EPYC 9755).", "PBEsol single points in our DFT code, with a search for lower electronic states (96 atoms): 358 s on 8 vCPUs (AMD EPYC 9755).", "the phases, bands and saddle relaxed again in LDA, in our DFT code, with steps from PET-MAD (96 atoms): 1,094 s on 8 vCPUs (AMD EPYC 9755).", "LDA single points in our DFT code, with a search for lower electronic states (96 atoms): 227 s on 8 vCPUs (AMD EPYC 9755).", "HSE06 single points in our DFT code, with a search for lower electronic states (96 atoms): 80 s on one H100."]}